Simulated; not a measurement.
{"formula": "Mo2GaC", "space_group": "P6_3/mmc", "property": "lattice thermal conductivity", "of": {"temperature_K": 300}, "method": {"name": "the phonons' Boltzmann equation with three-phonon, four-phonon and isotope scattering but none by electrons, and wave-like tunnelling between branches, on forces from r²SCAN", "program": "The DFT code, phono3py 4.13 and FourPhonon 1.3, with our own scripts for the force constants", "known_error": "In our test on six metals, against the lattice's part in published calculations that have the electrons' scattering, three came within 15% and three were about 2 to 4 times too high, and four carbides and nitrides that we checked for their high values were 4 to 9 times too high."}, "notes": ["The crystal is taken as perfectly ordered, and any mixing of its elements on one kind of site, as in a solid solution, would usually lower the conductivity, and greatly if their masses differ widely.", "The conductivity is a mean over directions, for the perfect lattice as it is at 0 K, whether or not that survives to this temperature.", "The force constants were fitted to the forces in 78 randomly displaced supercells, without the long-range forces of Born charges, which need a gap.", "In r²SCAN the crystal has no gap, or one of under 0.1 eV. Heat that electrons carry, which is most of a good metal's, is left out, and so is their scattering of phonons. In our test, InAs, InSb and black phosphorus, whose calculated gaps are under 0.1 eV, came within 13% of their measured conductivities. Cu, TiC and θ-TaN came within 15% of the lattice's part in published calculations that have that scattering, but W was 4 times as high. Al was about 2 to 3.5 times as high as published even without it. TiN, HfN, TaC and NbC, which were checked for their high values, were 4 to 9 times as high as published lattice parts.", "The strongest bonds set the cubic forces' share, which says little of a loosely held atom.", "The carriers' medians are weighted by the heat that each mode carries, and that of the free path needn't be the product of the other two. These medians follow whichever modes still carry the heat, so more scattering can raise them.", "Branches are counted from the lowest at each wavevector.", "The phonons' mesh has 1,445 wavevectors, and a listed mode's share of the heat is that of all its equivalent wavevectors together. The modes nearest Γ also stand for the longer waves that the mesh misses, so their shares, and those of the lowest frequencies, depend on the mesh.", "Tunnelling between branches is in the conductivity, and is left out of the shares of the heat and of the medians. Tunnelling isn't calculated again for any figure in grains, with one isotope or without four-phonon scattering.", "The grains' walls are taken to scatter every phonon.", "The heat capacity and the diffusivity too are the vibrations' alone.", "The supercells' electrons are smeared by 0.2 eV, which weakens any anomaly that comes from the Fermi surface.", "Wavevectors q are in the reciprocal axes of the conventional cell."], "structure": {"cell": {"a": 3.056, "c": 13.09}, "sites": [["Mo", "4f", "1/3", "2/3", 0.5889], ["Ga", "2c", "1/3", "2/3", 0.25], ["C", "2a", 0, 0, 0]], "relaxed_in": "r²SCAN", "starting_structure": "a calculated one from the Materials Project"}, "values": {"conductivity_W_per_m_K": 8.6, "conductivity_by_axis_W_per_m_K": {"a": 8.7, "b": 8.7, "c": 8.5}, "isotopically_pure_conductivity_W_per_m_K": 9.4, "conductivity_in_100_nm_grains_W_per_m_K": 6.7, "lattice_thermal_diffusivity_mm2_per_s": 3.3, "isochoric_heat_capacity_MJ_per_m3_K": 2.63, "heat_carriers": {"median_free_path_nm": 12, "median_speed_km_per_s": 2.5, "median_lifetime_ps": 5.4, "percent_of_heat_capacity_that_carries_half_the_heat": 4.9}, "frequency_below_which_heat_is_carried_cm-1": {"50%": 105, "90%": 209}, "percent_of_heat_by_frequency_cm-1": {"0 to 100": 48, "100 to 200": 40, "200 to 300": 5, "300 to 400": 0, "400 to 500": 0, "500 to 600": 6}, "percent_of_heat_by_branch": {"1": 14, "2": 14, "3": 15, "4": 7, "5": 8, "6": 5, "7 to 24": 37}, "modes_that_carry_the_most_heat": [{"branch": 3, "at": "q = (1/17, 0, 0)", "equivalent_wavevectors": 6, "frequency_cm-1": 41, "speed_km_per_s": 5.6, "lifetime_ps": 29, "percent_of_heat": 3.5}, {"branch": 3, "at": "q = (1/17, 0, 1/5)", "equivalent_wavevectors": 12, "frequency_cm-1": 57, "speed_km_per_s": 6.1, "lifetime_ps": 12, "percent_of_heat": 2.8}, {"branch": 2, "at": "q = (1/17, 0, 1/5)", "equivalent_wavevectors": 12, "frequency_cm-1": 33, "speed_km_per_s": 3.6, "lifetime_ps": 27, "percent_of_heat": 2.2}, {"branch": 1, "at": "q = (1/17, 0, 1/5)", "equivalent_wavevectors": 12, "frequency_cm-1": 25, "speed_km_per_s": 3.5, "lifetime_ps": 30, "percent_of_heat": 2.2}, {"branch": 2, "at": "q = (1/17, 0, 0)", "equivalent_wavevectors": 6, "frequency_cm-1": 31, "speed_km_per_s": 4.0, "lifetime_ps": 34, "percent_of_heat": 2.1}, {"branch": 1, "at": "q = (1/17, 0, 0)", "equivalent_wavevectors": 6, "frequency_cm-1": 26, "speed_km_per_s": 3.5, "lifetime_ps": 38, "percent_of_heat": 1.7}, {"branch": 3, "at": "q = (0, 0, 1/5)", "equivalent_wavevectors": 2, "frequency_cm-1": 30, "speed_km_per_s": 5.9, "lifetime_ps": 50, "percent_of_heat": 1.5}, {"branch": 1, "at": "q = (1/17, 1/17, 1/5)", "equivalent_wavevectors": 12, "frequency_cm-1": 46, "speed_km_per_s": 4.2, "lifetime_ps": 14, "percent_of_heat": 1.2}], "heat_capacity_weighted_anharmonic_linewidth_percent_of_frequency": 1.0, "cubic_forces_at_classical_thermal_displacements_percent_of_harmonic": 17, "four_phonon_percent_of_heat_carrying_phonons_scattering": 7, "tunnelling_percent_of_conductivity": 2}, "ground_state": {"method": "r²SCAN", "program": "dft", "energy_above_hull_meV_per_atom": 46, "magnetic_order": "none"}, "notes_on_the_results": {"notes": ["The conductivity would be 9% higher without four-phonon scattering, and 3% lower in the relaxation-time approximation.", "Our own correction for the longest sound waves, which phono3py's mesh samples poorly, gives 7% of the conductivity.", "A separate calculation of its harmonic spectrum, by frozen waves, found no imaginary mode at its own wavevectors."]}, "run_times": {"this_property": ["Drawing of randomly displaced supercells: 1 s on 4 vCPUs (AMD EPYC).", "r²SCAN single point, 82 runs: from 10 s (24 atoms, 50 k-points) to 56 s (40 atoms, 105 k-points) on 16 vCPUs (AMD EPYC), summing to 26 min.", "phono3py and FourPhonon, phonon Boltzmann transport with three-phonon scattering and randomly sampled four-phonon processes, after a fit of force constants to given forces (8 atoms, 1,445 three-phonon q-points): 2.5 min on 16 vCPUs (Intel Xeon).", "Together these used 7.7 vCPU-hours."]}}